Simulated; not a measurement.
{"molecule": "Ru(OH)3", "what": "The cross section and rate for the ionisation of trihydroxoruthenium by electrons, with its polarisability, in the gas", "formula": "H3O3Ru", "ligands": {"OH": "hydroxo"}, "about": "Each species is calculated as one molecule in vacuum, in its lowest form found. Molecules are chosen to fill series, and some have never been made.", "series": ["The ions of M(OH)3, in the gas", "The ions of RuX3, in the gas", "The ions of RuF₃₋ₙ(OH)ₙ, in the gas", "The ions of RuCl₃₋ₙ(OH)ₙ, in the gas", "The ions of Ru(OH)ₙ, in the gas"], "method": {"structure": "The lowest form found of the neutral, a doublet, from starts that the learned potential OrbMol-v2 proposed. It was relaxed in ωB97X-D3(BJ), in PySCF.", "cross_section": "The binary-encounter-Bethe (BEB) model of Kim and Rudd (Phys. Rev. A 50, 3954), a formula with no fitted constant, on the binding and kinetic energies of Hartree–Fock orbitals from PySCF 2.15.1. Those are in def2-TZVP. The level with the largest share (95%) of the orbital that ωB97X-D3(BJ)'s ion lacks is moved to ωB97M-V's vertical ionisation energy, as is any that lies above that, and the others keep Hartree–Fock's energies, which are often too deep. The rates depend strongly on those levels, so they're rougher than the peak. It's the total over all the ions that a collision gives, but leaves out excitation followed by autoionisation. Orbitals of like energies are listed together. Atoms beyond Ne have that basis uncontracted, and SBKJC core potentials, after Huo and Kim (Chem. Phys. Lett. 319, 576). Ionisation from those cores is left out.", "on_G₀W₀'s_levels": "The same sum, on ωB97X-D3(BJ)'s orbitals in that basis, with their binding energies from PySCF's G₀W₀ (density-fitted, by analytic continuation), and with no level moved. Each estimates a band of the photoelectron spectrum, without spin–orbit coupling, though beyond about 20 eV a real band often breaks up into satellites. Levels that DFT puts deeper than 40 eV only keep DFT's energies, and are marked so. A level's make-up is Löwdin's, in the free atoms' orbitals. Each spin has levels of its own, which only roughly stand for the ion's multiplets.", "dipole_and_polarisability": "ωB97M-V without its VV10 term, in PySCF, with all electrons in x2c-TZVPPall and diffuse functions. The polarisability is the electronic part alone, from the dipole in small static fields."}, "checks_against_measurements": ["On 1 measured peak cross section of a transition metal's compound, BEB on Hartree–Fock's levels is off by 0.30 Å² (2.0%), but that is too few to judge. BEB on G₀W₀'s levels is off by 9.7%.", "The rates, and the cross sections away from the peak, aren't checked.", "On 23 measured first photoelectron bands of transition metals' compounds (mostly closed shells), G₀W₀ is off by a mean of 0.25 eV (2.6%) and at most 0.7 eV, which passes the limit of 5% that was set beforehand. Their deeper levels aren't checked.", "On 16 measured polarisabilities (of hydrides, halides, three metallocenes and OsO4), ωB97M-V is off by a mean of 0.31 Å³ (3.6%), which passes the limit of 6% that was set beforehand, as do its trends. It had no case like this one, so this counts as unchecked."], "vertical_ionisation_energy_eV": {"ωB97M-V": 8.93, "PBE0-D3(BJ)": 8.68, "r²SCAN-D4": 8.36, "B2GP-PLYP-D3(BJ)": 8.62, "CCSD(T)": 8.72}, "Hartree–Fock_orbitals_[binding_eV,kinetic_eV,electrons]": [[11.3, 62.0, 1], [11.7, 75.8, 2, "moved to the ionisation energy"], [12.1, 73.8, 2], [13.1, 60.8, 2], [13.7, 59.2, 3], [13.9, 58.5, 1], [15.2, 59.7, 2], [15.5, 58.2, 2], [16.0, 60.7, 2], [18.4, 54.1, 3], [18.8, 53.4, 3], [35.6, 74.5, 6], [60.4, 61.0, 1], [61.8, 60.0, 2], [63.2, 60.1, 3], [89.8, 37.5, 2], [559.5, 794.5, 6]], "BEB_cross_section_Å²": {"10 eV": 0.0998, "12 eV": 0.316, "15 eV": 1.01, "20 eV": 2.87, "30 eV": 5.97, "50 eV": 8.87, "70 eV": 9.86, "100 eV": 10.1, "200 eV": 8.72, "500 eV": 5.49, "1000 eV": 3.42}, "its_peak": {"eV": 94, "Å²": 10.1}, "BEB_rate_coefficient_for_Maxwellian_electrons_m³_per_s": {"kT = 2 eV": {"value": 2e-16, "with_the_methods'_highest_and_lowest_ionisation_energies": [2e-16, 2.6e-16]}, "kT = 3 eV": {"value": 1.6e-15, "with_the_methods'_highest_and_lowest_ionisation_energies": [1.6e-15, 1.8e-15]}, "kT = 5 eV": {"value": 1.1e-14, "with_the_methods'_highest_and_lowest_ionisation_energies": [1.1e-14, 1.2e-14]}, "kT = 10 eV": {"value": 6e-14, "with_the_methods'_highest_and_lowest_ionisation_energies": [6e-14, 6.2e-14]}}, "on_G₀W₀'s_levels": {"G₀W₀_levels_[binding_eV,kinetic_eV,electrons,make-up]": [[8.9, 73.9, 2, "82% Ru 4d"], [9.2, 62.0, 1, "62% Ru 4d, 26% O 2p"], [9.3, 72.5, 2, "80% Ru 4d"], [11.5, 63.1, 2, "99% O 2p"], [12.0, 60.6, 4, "95% O 2p"], [13.0, 60.9, 1, "81% O 2p"], [13.5, 60.4, 2, "71% O 2p, 24% Ru 4d"], [13.8, 59.3, 3, "68% O 2p, 27% Ru 4d"], [16.8, 55.9, 6, "67% O 2p"], [30.5, 75.4, 6, "75% O 2s"], [52.7, 60.9, 1, "100% Ru 4p", "DFT's"], [54.4, 60.2, 3, "99% Ru 4p", "DFT's"], [55.1, 60.3, 2, "98% Ru 4p", "DFT's"], [77.8, 37.5, 2, "98% Ru 4s", "DFT's"], [523.3, 793.9, 6, "100% O 1s", "DFT's"]], "BEB_cross_section_Å²": {"10 eV": 0.207, "12 eV": 0.729, "15 eV": 2.11, "20 eV": 4.63, "30 eV": 8.15, "50 eV": 11.3, "70 eV": 12.3, "100 eV": 12.4, "200 eV": 10.5, "500 eV": 6.47, "1000 eV": 4.01}, "its_peak": {"eV": 86, "Å²": 12.5}, "BEB_rate_coefficient_for_Maxwellian_electrons_m³_per_s": {"kT = 2 eV": 4e-16, "kT = 3 eV": 2.9e-15, "kT = 5 eV": 1.7e-14, "kT = 10 eV": 8.5e-14}, "agreement": "Its first level, at 8.87 eV, is 1% below ωB97M-V's vertical ionisation energy. Its peak is 23% above that on Hartree–Fock's levels, and its rate at kT = 3 eV is 85% above theirs."}, "in_ωB97M-V": {"dipole_moment_D": 1.24, "mean_polarisability_Å³": 7.71}, "atoms_in_ωB97X-D3(BJ)_Å": "Ru 0.000 0.000 0.000; O 1.269 1.094 -0.764; H 2.056 0.640 -1.087; O 0.061 -0.368 1.805; H -0.373 0.292 2.360; O -1.329 -0.744 -1.038; H -2.098 -0.176 -1.168", "run_times": ["ωB97X-D3(BJ) relaxations of a neutral species, with its vibrations, and its single points in four functionals and with spin–orbit coupling, and its ions at that structure, its Hartree–Fock orbitals and its dipole in small fields, in PySCF (7 atoms): 1,709 s on 4 vCPUs (AMD EPYC).", "ωB97X-D3(BJ) single points of a neutral and its cation, with the neutral's Hartree–Fock orbitals and G0W0 levels, in PySCF (7 atoms): 73 s on 4 vCPUs (Intel Xeon)."]}